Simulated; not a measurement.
{"formula": "La2HfO5", "space_group": "Pnma", "property": "band gap under pressure", "method": {"name": "r²SCAN, from cells of slightly less and more volume with the shape and atoms relaxed, at 0 K", "program": "dft", "known_error": "In our tests of r²SCAN on nine mostly stiff crystals without moments, the gap's dE/d ln V was on average 1.0 eV from the measured one and its dE/dP 7 meV per GPa, though a soft crystal's error per GPa can be many times that."}, "notes": ["The slopes leave out spin–orbit coupling, which can change them.", "The remaining notes are on the crystal's structure and ground state.", "The gap in r²SCAN is typically 20 to 30% too narrow, by our tests."], "caution": "Some of these results are doubtful; see the notes after them.", "values": {"gap_slope_with_pressure_meV_per_GPa": null, "gap_slope_with_log_volume_eV": null, "least_direct_gap_slope_with_log_volume_eV": 0.31, "hydrostatic_bulk_modulus_GPa": 144}, "structure": {"cell": {"a": 7.744, "b": 3.899, "c": 16.476}, "sites": [["La", "4c", 0.1156, 0.25, 0.083], ["La", "4c", 0.1339, 0.25, 0.7433], ["Hf", "4c", 0.1211, 0.25, 0.4291], ["O", "4c", 0.2834, 0.25, 0.3322], ["O", "4c", 0.3486, 0.25, 0.498], ["O", "4c", 0.3942, 0.25, 0.6733], ["O", "4c", 0.4097, 0.25, 0.9657], ["O", "4c", 0.4112, 0.25, 0.151]], "relaxed_in": "r²SCAN", "starting_structure": "a calculated one from the Alexandria database"}, "ground_state": {"method": "r²SCAN", "program": "dft", "energy_above_hull_meV_per_atom": 27, "band_gap_eV": 4.37, "band_gap_with_spin_orbit_eV": 4.36, "magnetic_order": "none"}, "notes_on_the_results": {"notes": ["With 2% less and more volume (steps of 0.02 in ln V), and the shape and atoms relaxed, the pressure changes by +3.03 and −2.75 GPa, which is a bulk modulus of 144 GPa. Each 1% of volume changes a by 0.47%, b by 0.19% and c by 0.34%.", "The r²SCAN gap changes by −12 meV when squeezed and by −24 meV when stretched. Those make no single slope, as the bottom of the conduction bands moves to another k-point when squeezed. The squeezed side alone gives a dE/d ln V of 0.61 eV and the stretched side −1.18, and neither counts as a result.", "The least direct gap changes by −8 meV when squeezed and by +4 meV when stretched, so its dE/d ln V is 0.31 eV and its dE/dP is −2.2 meV per GPa. The two sides differ, so that slope is rough.", "A slope of under 1 eV in the volume is within the method's error, so even its sign is unsure.", "The remaining notes are on the crystal's structure and ground state.", "Learned potentials relaxed some other structures of this formula and put them higher, and DFT didn't calculate them, so one may still be lower."]}, "run_times": {"this_property": ["r²SCAN relaxation in a fixed cell, 8 runs (32 atoms, 80 k-points): from 29 s (3 steps) to 65 s (6 steps) on 16 vCPUs (AMD EPYC), summing to 6.0 min.", "r²SCAN single point with band energies, 3 runs (32 atoms, bands at 44 k-points): from 17 s (20 k-points) to 18 s (16 k-points) on 16 vCPUs (AMD EPYC), summing to 53 s.", "Together these used 1.8 vCPU-hours."]}}